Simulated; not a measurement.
{"formula": "MnPt2Cu6", "space_group": "C2/m", "property": "relaxed structure and formation energy", "method": {"name": "r²SCAN", "program": "our DFT code", "known_error": "On magnetic metals in our tests, it missed measured formation enthalpies by 0.08 eV per atom and volumes by 2% on average. Its competing phases and elements may have used any of our builds. Put on one zero, their energies agreed within 0.13 meV per atom in nine of ten, but about one magnetic run in fifty ended in another state."}, "notes": ["A learned potential took the relaxation's first steps, and DFT finished it. No distortion of lower symmetry was looked for, except any that an order of spins or orbitals brings, so the crystal may be unstable against one.", "The values with spin–orbit coupling rest on a further run, with no atom moved and the spins started along c. All the others leave it out. In our tests on six compounds, our DFT code and VASP differed by 0.01 eV per atom on average in the coupling's effect on the formation energy.", "The hull is built from a list of measured and predicted phases of these elements, in the same method. Most of those were relaxed by a learned potential and then loosely by DFT, which in a few left the potential's cell as it was.", "In our tests the cohesive energies of 22 transition metals missed by 0.4 eV per atom on average, and a compound carries its elements' errors in proportion.", "The states at the Fermi level are averaged over about 0.1 eV.", "A label such as Cu1 counts that element's sites, in the structure's order.", "The formation energy is relative to antiferromagnetic δ-Mn (lower in r²SCAN than its usual form), fcc Pt and fcc Cu.", "Our list of phases has no other structure of this formula, so none was compared.", "r²SCAN can give a metal moments that are too large, or that the real one lacks, and can choose the wrong order."], "values": {"formation_energy_eV_per_atom": -0.198, "energy_above_hull_meV_per_atom": 47, "cohesive_energy_eV_per_atom": 4.42, "band_gap_eV": 0.0, "states_at_fermi_level_per_eV_per_atom": 0.32, "unenhanced_sommerfeld_coefficient_mJ_per_K2_per_mol_of_atoms": 0.75, "density_g_per_cm3": 12.0, "volume_Å3_per_atom": 12.71, "magnetic_order": "antiferromagnetic", "kind_of_order_is_decided_in_this_method": true, "net_moment_μB_per_formula_unit": 0.0, "formation_energy_with_spin_orbit_eV_per_atom": -0.188, "band_gap_with_spin_orbit_eV": 0.0, "states_at_fermi_level_with_spin_orbit_per_eV_per_atom": 0.33, "dimensions_of_bonding": 3, "is_polar": false, "nearest_neighbours_Å": {"Cu–Cu": 2.5, "Mn–Pt": 2.6}, "neighbours": {"Mn": "4 Pt at 2.60 Å and 8 Cu (2 at 2.65 and 6 at 2.66 Å) [cuboctahedron]", "Pt": "2 Mn at 2.60 Å, 9 Cu at 2.62 to 2.68 Å and 1 Pt at 2.70 Å [cuboctahedron]", "Cu1": "7 Cu at 2.52 to 2.75 Å, 1 Mn at 2.65 Å and 4 Pt (2 at 2.66 and 2 at 2.67 Å) [cuboctahedron]", "Cu2": "8 Cu at 2.53 to 2.64 Å, 3 Pt at 2.62 Å and 1 Mn at 2.66 Å [cuboctahedron]", "Cu3": "8 Cu at 2.50 to 2.62 Å, 2 Pt at 2.65 and 2.68 Å and 2 Mn at 2.66 Å [cuboctahedron]"}, "shortest_distances_of_other_pairs_Å": {"Mn–Mn": 3.67}, "lowest_mixture_of_other_formulas": [{"formula": "PtCu7", "space_group": "Fm-3m", "share_of_atoms": 0.667, "formation_energy_eV_per_atom": -0.088, "structure_is_from": "Alexandria"}, {"formula": "MnPt", "space_group": "P4/mmm", "share_of_atoms": 0.222, "formation_energy_eV_per_atom": -0.76, "structure_is_from": "the Materials Project"}, {"formula": "PtCu3", "space_group": "Pm-3m", "share_of_atoms": 0.111, "formation_energy_eV_per_atom": -0.158, "structure_is_from": "the Materials Project"}], "energy_above_that_mixture_meV_per_atom": 47}, "structure": {"cell": {"a": 11.077, "b": 3.67, "c": 5.919, "beta": 108.1}, "sites": [["Mn", "2a", 0, 0, 0], ["Pt", "4i", 0.4441, 0, 0.6726], ["Cu", "4i", 0.1172, 0, 0.6713], ["Cu", "4i", 0.2259, 0, 0.3324], ["Cu", "4i", 0.3266, 0, 0.9992]], "relaxed_in": "r²SCAN", "before_relaxation": {"source": "a calculated one from the Alexandria database", "space_group": "C2/m", "cell": {"a": 11.203, "b": 3.681, "c": 6.005, "beta": 108.08}, "sites": [["Mn", "2a", 0, 0, 0], ["Pt", "4i", 0.4441, 0, 0.6728], ["Cu", "4i", 0.1167, 0, 0.6727], ["Cu", "4i", 0.2257, 0, 0.3315], ["Cu", "4i", 0.3281, 0, 0.9989]]}}, "run_times": {"relaxation_and_ground_state": ["The learned potential PET-OMat, first guess at the structure, which DFT may not use (9 atoms): 15 s on 4 vCPUs (AMD EPYC).", "Our DFT code, r²SCAN single point (9 atoms, 80 k-points, spin-polarised): 14 s on 4 vCPUs (AMD EPYC).", "Our DFT code, r²SCAN single point, 11 runs (spin-polarised): from 10 s (9 atoms, 432 k-points, light settings) to 99 s (36 atoms, 120 k-points, light settings) on 16 vCPUs (AMD EPYC), summing to 5.5 min.", "Our DFT code, r²SCAN relaxation, 3 runs (spin-polarised, 5 steps): from 20 s (9 atoms, 360 k-points) to 57 s (18 atoms, 450 k-points) on 16 vCPUs (AMD EPYC), summing to 1.7 min.", "Our DFT code, r²SCAN single point with band energies (18 atoms, 450 k-points, bands at 239 k-points, spin-polarised): 65 s on 16 vCPUs (AMD EPYC).", "Our DFT code, r²SCAN single point with density of states (18 atoms, 108 k-points, 864-point k-mesh for the density of states, spin-polarised): 62 s on 16 vCPUs (AMD EPYC).", "Our DFT code, r²SCAN+SOC single point with density of states (18 atoms, 108 k-points, 864-point k-mesh for the density of states): 3.4 min on 16 vCPUs (AMD EPYC).", "Together these used 3.4 vCPU-hours."]}}